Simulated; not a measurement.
{"formula": "VC10O6N3H8", "space_group": "C2", "property": "refractive index and optical absorption", "method": {"name": "r²SCAN+rVV10 by independent particles, moved to HSE06's gap, without excitons, local fields, phonons or spin–orbit coupling", "program": "dft", "known_error": "In our tests on three crystals of molecules or rare-gas atoms the refractive index was 6 to 9% too high, partly because their relaxed cells are denser than the measured ones."}, "notes": ["The onsets rest on HSE06's gap, which is too narrow in such crystals, and leave out excitons, which lower a real edge and so take back much of that error, or reverse it. In our two tests, that gap lay 0.3 and 0.4 eV above the measured edge of absorption.", "The remaining notes are on the crystal's structure and ground state.", "In a crystal of molecules, the gap in r²SCAN+rVV10 was typically 35 to 45% narrower than by G₀W₀ in our tests."], "values": {"refractive_index_at_long_wavelengths": 1.85, "electronic_permittivity": 3.42, "refractive_index_at_589_nm": 1.9, "refractive_index_at_589_nm_by_polarisation": {"at 64° from c": 1.7, "along b": 1.98, "at 23° from a": 2.01}, "birefringence_at_long_wavelengths": 0.28, "birefringence_at_589_nm": 0.312, "abbe_number": 22, "onset_of_direct_absorption_at_1_per_μm_eV": 4.18, "onset_above_band_gap_eV": 0.11, "onset_of_direct_absorption_at_10_per_μm_eV": 4.73, "direct_absorption_at_589_nm_per_μm": 0, "efficiency_of_an_ideal_solar_cell_0.5_μm_thick_by_direct_absorption_percent": 0.0}, "structure": {"cell": {"a": 9.248, "b": 12.261, "c": 6.331, "beta": 131.18}, "sites": [["V", "2a", 0, -0.003, 0], ["C", "2a", 0, 0.389, 0], ["C", "2b", 0, 0.8152, 0.5], ["C", "4c", 0.0433, 0.6438, 0.4451], ["C", "4c", 0.0732, 0.2196, 0.9051], ["C", "4c", 0.0745, 0.3327, 0.8987], ["C", "4c", 0.1503, 0.1402, 0.8201], ["O", "4c", 0.1221, 0.0394, 0.85], ["O", "4c", 0.1728, 0.9224, 0.2607], ["O", "4c", 0.2313, 0.168, 0.7358], ["N", "2a", 0, 0.1674, 0], ["N", "4c", 0.068, 0.7511, 0.4131], ["H", "2a", 0, 0.4774, 0], ["H", "2b", 0, 0.9032, 0.5], ["H", "4c", 0.092, 0.5783, 0.3926], ["H", "4c", 0.1295, 0.7804, 0.3366], ["H", "4c", 0.1342, 0.3739, 0.8195]], "relaxed_in": "r²SCAN+rVV10", "starting_structure": "a measured one from the Crystallography Open Database"}, "ground_state": {"method": "r²SCAN+rVV10", "program": "dft", "energy_above_hull_meV_per_atom": 183, "magnetic_order": "none"}, "notes_on_the_results": {"notes": ["Every transition is moved up by 0.90 eV, which makes the least direct gap 4.13 eV, as in HSE06. The band gap in HSE06 is 4.08 eV, and without phonons nothing is absorbed between the two.", "The transition across r²SCAN+rVV10's least direct gap, at Γ, is forbidden or nearly so: its Kane energy 2|p|²/m is under 0.01 eV. The first transition at that point whose mean Kane energy is 1 eV or more lies 0.77 eV higher.", "The polarisations' onsets lie close together: their spread, from where one reaches 1 per μm to where all do, is 0.06 eV.", "Up to 11 eV, the mean ε₂, smoothed by 0.1 eV, has 5 peaks, of which the lowest in energy and the most prominent are 4.5 at 5.7 eV, 4.7 at 6.3 eV, 3.2 at 7.0 eV and 3.3 at 8.4 eV.", "The remaining notes are on the crystal's structure and ground state.", "Its volume ends 6% smaller than in the measured structure from which it began. The calculation leaves out thermal and zero-point expansion."]}, "run_times": {"this_property": ["HSE06 single point with band energies (28 atoms, 3×3×3 k-mesh, bands at 6 k-points): 27 s on 16 vCPUs (AMD EPYC).", "r²SCAN+rVV10 single point with independent-particle optics (28 atoms, 72 k-points, 36-point k-mesh for the optics, 128 bands, k·p interpolation between the k-points): 25 s on 16 vCPUs (AMD EPYC).", "r²SCAN+rVV10 single point with independent-particle optics (28 atoms, 72 k-points, 1 k-point for the optics, 45 empty bands): 27 s on 16 vCPUs (AMD EPYC).", "Together these used 21 vCPU-minutes."]}}